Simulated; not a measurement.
{"formula": "KNa2ZnF5", "space_group": "Immm", "property": "relaxed structure and formation energy", "method": {"name": "r²SCAN", "program": "dft", "known_error": "On oxides and halides in our tests, it missed measured formation enthalpies by 0.07 eV per atom and volumes by 1% on average. Its competing phases and elements may have used any of our builds. Put on one zero, their energies agreed within 0.13 meV per atom in nine of ten, but about one magnetic run in fifty ended in another state."}, "notes": ["A learned potential took the relaxation's first steps, and DFT finished it. No distortion of lower symmetry was looked for, except any that an order of spins or orbitals brings, so the crystal may be unstable against one.", "The hull is built from a list of measured and predicted phases of these elements, in the same method. Most of those were relaxed by a learned potential and then loosely by DFT, which in a few left the potential's cell as it was.", "A label such as F1 counts that element's sites, in the structure's order.", "The formation energy is relative to bcc K, bcc Na, hcp Zn and F₂ molecules.", "Our list of phases has no other structure of this formula, so none was compared.", "The gap of a halide in r²SCAN is typically 25 to 35% too narrow, by our tests."], "values": {"formation_energy_eV_per_atom": -2.843, "energy_above_hull_meV_per_atom": 44, "cohesive_energy_eV_per_atom": 3.83, "band_gap_eV": 5.16, "gap_is_direct": false, "least_direct_gap_eV": 5.53, "density_g_per_cm3": 3.3, "volume_Å3_per_atom": 13.7, "magnetic_order": "none", "dimensions_of_bonding": 3, "is_polar": false, "nearest_neighbours_Å": {"Zn–F": 1.96, "Na–F": 2.23, "K–F": 2.88}, "neighbours": {"K": "10 F at 2.88 Å", "Na": "7 F (2 at 2.23, 1 at 2.33 and 4 at 2.54 Å)", "Zn": "6 F (2 at 1.96 and 4 at 2.02 Å) [ZnF₆ octahedron, angles 86 to 94°]", "F1": "2 Zn at 1.96 Å (180° apart), 2 Na at 2.33 Å and 2 K at 2.88 Å", "F2": "1 Zn at 2.02 Å, 3 Na (1 at 2.23 and 2 at 2.54 Å) and 2 K at 2.88 Å"}, "shortest_distances_of_other_pairs_Å": {"Na–Zn": 3.04, "K–Zn": 3.48, "Na–Na": 3.57, "K–Na": 3.7, "K–K": 3.93, "Zn–Zn": 3.93}, "lowest_mixture_of_other_formulas": [{"formula": "KZnF3", "space_group": "Pm-3m", "share_of_atoms": 0.556, "formation_energy_eV_per_atom": -2.836, "structure_is_from": "the Materials Project"}, {"formula": "NaF", "space_group": "Fm-3m", "share_of_atoms": 0.444, "formation_energy_eV_per_atom": -2.951, "structure_is_from": "the Materials Project"}], "energy_above_that_mixture_meV_per_atom": 44}, "structure": {"cell": {"a": 3.925, "b": 5.753, "c": 10.922}, "sites": [["K", "2a", 0, 0, 0], ["Na", "4j", 0.5, 0, 0.2868], ["Zn", "2c", 0.5, 0.5, 0], ["F", "2d", 0.5, 0, 0.5], ["F", "8l", 0, 0.2388, 0.3639]], "relaxed_in": "r²SCAN", "before_relaxation": {"source": "a calculated one from the Alexandria database", "space_group": "Immm", "cell": {"a": 4.003, "b": 5.88, "c": 11.128}, "sites": [["K", "2a", 0, 0, 0], ["Na", "4j", 0.5, 0, 0.2856], ["Zn", "2c", 0.5, 0.5, 0], ["F", "2d", 0.5, 0, 0.5], ["F", "8l", 0, 0.2385, 0.364]]}}, "notes_on_the_results": {"notes": ["Through its 7 F, Na shares faces with 2 Zn, edges with 6 Na, and corners with 1 Na and 2 Zn. Through its 6 F, Zn shares faces with 4 Na, and corners with 4 Na and 2 Zn (Zn–F–Zn 180°). That count leaves out K.", "No moments survive from a start with parallel spins.", "The band gap is indirect, from the zone-boundary point k = (0.5, 0.5, 0) to Γ. The least direct gap lies at Γ. Here k is in the reciprocal axes of the conventional cell."]}, "run_times": {"relaxation_and_ground_state": ["The learned potential PET-MAD, first guess at the structure, which DFT may not use (9 atoms): 12 s on 4 vCPUs (AMD EPYC).", "r²SCAN single point, 2 runs (9 atoms): 6 s (80 k-points, spin-polarised) and 7 s (320 k-points) on 4 vCPUs (AMD EPYC).", "r²SCAN relaxation (9 atoms, 80 k-points, 4 steps): 9 s on 4 vCPUs (Intel Xeon).", "r²SCAN single point with band energies, 2 runs (9 atoms, 80 k-points): 3 s (bands at 9 k-points) and 5 s (bands at 97 k-points) on 4 vCPUs (AMD EPYC).", "Together these used 2.8 vCPU-minutes."]}}